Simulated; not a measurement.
{"formula": "Co3ZnB2", "space_group": "C2/m", "property": "relaxed structure and formation energy", "method": {"name": "r²SCAN", "program": "dft", "known_error": "On magnetic metals in our tests, it missed measured formation enthalpies by 0.08 eV per atom and volumes by 2% on average. Its competing phases and elements may have used any of our builds. Put on one zero, their energies agreed within 0.13 meV per atom in nine of ten, but about one magnetic run in fifty ended in another state."}, "notes": ["A learned potential took the relaxation's first steps, and DFT finished it. No distortion of lower symmetry was looked for, except any that an order of spins or orbitals brings, so the crystal may be unstable against one.", "The hull is built from a list of measured and predicted phases of these elements, in the same method. Most of those were relaxed by a learned potential and then loosely by DFT, which in a few left the potential's cell as it was.", "In our tests the cohesive energies of 22 transition metals missed by 0.4 eV per atom on average, and a compound carries its elements' errors in proportion.", "The states at the Fermi level are averaged over about 0.1 eV.", "A label such as Co1 counts that element's sites, in the structure's order.", "Our list of phases has no other structure of this formula, so none was compared.", "r²SCAN puts the magnetic metals Cr, Fe and Co too low in energy beside many of their compounds, so one that has been made can seem unstable, most of all where that element is among its competing phases. In our tests, the formation energies of CoSb, Co₂P, Zr₂Co, HfCo₂, FeGe, FeSi and Cr₃Si lay about 0.1 to 0.2 eV per atom above measured ones, but those of Pt's alloys with Cr or Fe (CrPt₃, FePt, FePt₃ and Fe₃Pt) lay about as far below.", "r²SCAN can give a metal moments that are too large, or that the real one lacks, and can choose the wrong order."], "caution": "Some of these results are doubtful; see the notes after them.", "structure": {"cell": {"a": 9.671, "b": 2.696, "c": 8.526, "beta": 100.63}, "sites": [["Co", "4i", 0.0121, 0, 0.2119], ["Co", "4i", 0.1343, 0, 0.5009], ["Co", "4i", 0.287, 0, 0.246], ["Zn", "4i", 0.3638, 0, 0.9799], ["B", "4i", 0.3406, 0, 0.6829], ["B", "4i", 0.4847, 0, 0.386]], "relaxed_in": "r²SCAN", "before_relaxation": {"source": "a calculated one, made by putting other elements into a structure from the Materials Project or the Crystallography Open Database and relaxing it with the learned potential PET-OMat", "space_group": "C2/m", "cell": {"a": 9.664, "b": 2.758, "c": 8.474, "beta": 100.38}, "sites": [["Co", "4i", 0.0083, 0, 0.2126], ["Co", "4i", 0.1338, 0, 0.4999], ["Co", "4i", 0.2829, 0, 0.2488], ["Zn", "4i", 0.3631, 0, 0.9794], ["B", "4i", 0.3433, 0, 0.6839], ["B", "4i", 0.4837, 0, 0.3858]]}}, "values": {"formation_energy_eV_per_atom": -0.168, "energy_above_hull_meV_per_atom": 43, "cohesive_energy_eV_per_atom": 4.84, "band_gap_eV": 0.0, "states_at_fermi_level_per_eV_per_atom": 0.33, "unenhanced_sommerfeld_coefficient_mJ_per_K2_per_mol_of_atoms": 0.77, "density_g_per_cm3": 8.02, "volume_Å3_per_atom": 9.1, "magnetic_order": "antiferromagnetic", "kind_of_order_is_decided_in_this_method": true, "net_moment_μB_per_formula_unit": 0.0, "dimensions_of_bonding": 3, "is_polar": false, "nearest_neighbours_Å": {"B–B": 1.89, "Co–B": 2.0, "Zn–B": 2.5}, "neighbours": {"Co1": "4 B (2 at 2.04 and 2 at 2.06 Å), 6 Co (1 at 2.53, 3 at 2.62 and 2 at 2.70 Å) and 4 Zn (2 at 2.58 and 2 at 2.60 Å)", "Co2": "7 B at 2.08 to 2.29 Å and 8 Co at 2.53 to 2.70 Å", "Co3": "3 B (2 at 2.00 and 1 at 2.06 Å), 3 Zn (1 at 2.51 and 2 at 2.57 Å) and 7 Co (2 at 2.54, 3 at 2.62 and 2 at 2.70 Å)", "Zn": "1 B at 2.50 Å, 7 Co at 2.51 to 2.60 Å and 5 Zn (1 at 2.59, 2 at 2.66 and 2 at 2.70 Å)", "B1": "1 B at 1.89 Å, 7 Co at 2.00 to 2.29 Å and 1 Zn at 2.50 Å", "B2": "2 B at 1.89 and 1.91 Å and 7 Co (3 at 2.06, 2 at 2.08 and 2 at 2.12 Å)"}, "lowest_mixture_of_other_formulas": [{"formula": "CoB", "space_group": "Pnma", "share_of_atoms": 0.667, "formation_energy_eV_per_atom": -0.287, "structure_is_from": "the Materials Project"}, {"formula": "Co2Zn3", "space_group": "P4_132", "share_of_atoms": 0.278, "formation_energy_eV_per_atom": -0.069, "structure_is_from": "our own calculations"}, {"formula": "Co", "share_of_atoms": 0.056}], "energy_above_that_mixture_meV_per_atom": 43}, "notes_on_the_results": {"notes": ["The formation energy is relative to ferromagnetic fcc Co (lower in r²SCAN than its usual form), hcp Zn and α-rhombohedral B.", "The relaxed crystal is itself among the listed phases, one built by analogy with a form of Ni₃ZnB₂.", "Against the structure on which the magnetic orders were first compared, the lowest one's relaxation strains the crystal by up to 2.9% and shifts atoms by up to 0.11 Å."]}, "run_times": {"relaxation_and_ground_state": ["r²SCAN single point, 7 runs: from 14 s (12 atoms, 432 k-points, light settings) to 2.1 min (12 atoms, 960 k-points, spin-polarised) on 4 vCPUs, summing to 6.3 min.", "r²SCAN single point, 46 runs (spin-polarised): from 8 s (12 atoms, 432 k-points, light settings) to 1.9 min (24 atoms, 240 k-points, light settings) on 16 vCPUs, summing to 18 min.", "r²SCAN single point, 3 runs (24 atoms, 216 k-points, spin-polarised, light settings): 3 to 4 s each on one H100 GPU, summing to 11 s.", "r²SCAN relaxation (12 atoms, 400 k-points, spin-polarised, 8 steps): 63 s on 4 vCPUs (AMD EPYC 9R45).", "r²SCAN relaxation, 4 runs (spin-polarised): from 27 s (24 atoms, 180 k-points, 6 steps) to 64 s (24 atoms, 225 k-points, 7 steps) on 16 vCPUs (AMD EPYC), summing to 2.9 min.", "r²SCAN relaxation (24 atoms, 225 k-points, spin-polarised, 6 steps): 5 s on one H100 GPU.", "r²SCAN single point with band energies (24 atoms, 480 k-points, bands at 295 k-points, spin-polarised): 1.9 min on 16 vCPUs (AMD EPYC).", "Together these used 6.5 vCPU-hours and 16 s of an H100."]}}